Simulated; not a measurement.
{"formula": "Cs2Ce(BO3)2", "space_group": "R-3m", "property": "band gap", "method": {"name": "HSE06, without phonons or spin–orbit coupling, but for the values that name the coupling", "program": "dft", "known_error": "In our three tests on gaps that end in an empty f level, HSE06 without spin–orbit coupling lay 0 to 1.1 eV above the measured optical gap."}, "structure": {"cell": {"a": 5.609, "c": 20.359}, "sites": [["Cs", "6c", 0, 0, 0.2119], ["Ce", "3a", 0, 0, 0], ["B", "6c", 0, 0, 0.3959], ["O", "18h", 0.1424, 0.8576, 0.6032]], "relaxed_in": "r²SCAN", "starting_structure": "a calculated one from the Alexandria database"}, "values": {"band_gap_eV": 3.08, "gap_type": "direct", "valence_top_at": "Γ", "conduction_bottom_at": "Γ", "least_direct_gap_eV": 3.08, "band_gap_with_spin_orbit_eV": 3.0}, "ground_state": {"method": "r²SCAN", "program": "dft", "energy_above_hull_meV_per_atom": 27, "band_gap_eV": 1.55, "magnetic_order": "none"}, "notes_on_the_results": {"notes": ["The gap with spin–orbit coupling is HSE06's, less the 0.08 eV that the coupling takes from the gap in r²SCAN on this structure."]}, "run_times": {"this_property": ["HSE06 single point (11 atoms, 4×4×4 k-mesh): 24 s on 16 vCPUs (Intel Xeon).", "r²SCAN+SOC single point with band energies (11 atoms, 4×4×4 k-mesh, with a search for the band edges over many further k-points): 8 s on 16 vCPUs (Intel Xeon).", "Together these used 8.5 vCPU-minutes.", "Of these, the runs added for a study of the band edges with spin–orbit coupling (methods run: r²SCAN+SOC) used 2.1 vCPU-minutes.", "A calculation may also rest on runs that weren't added for it."]}}